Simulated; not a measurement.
{"formula": "TiCuSiP", "space_group": "P4/nmm", "property": "relaxed structure and formation energy", "method": {"name": "r²SCAN", "program": "dft", "known_error": "On compounds other than oxides and halides in our tests, it missed measured formation enthalpies by 0.06 eV per atom and volumes by 1.6% on average. Its competing phases and elements may have used any of our builds. Put on one zero, their energies agreed within 0.13 meV per atom in nine of ten, but about one magnetic run in fifty ended in another state."}, "notes": ["A learned potential took the relaxation's first steps, and DFT finished it. No distortion of lower symmetry was looked for, except any that an order of spins or orbitals brings, so the crystal may be unstable against one.", "The hull is built from a list of measured and predicted phases of these elements, in the same method. Most of those were relaxed by a learned potential and then loosely by DFT, which in a few left the potential's cell as it was.", "In our tests the cohesive energies of 22 transition metals missed by 0.4 eV per atom on average, and a compound carries its elements' errors in proportion.", "The states at the Fermi level are averaged over about 0.1 eV.", "Our list of phases has no other structure of this formula, so none was compared."], "values": {"formation_energy_eV_per_atom": -0.612, "energy_above_hull_meV_per_atom": 70, "cohesive_energy_eV_per_atom": 4.77, "band_gap_eV": 0.0, "states_at_fermi_level_per_eV_per_atom": 0.22, "unenhanced_sommerfeld_coefficient_mJ_per_K2_per_mol_of_atoms": 0.51, "density_g_per_cm3": 5.2, "volume_Å3_per_atom": 13.62, "magnetic_order": "none", "dimensions_of_bonding": 3, "is_polar": false, "nearest_neighbours_Å": {"Cu–P": 2.4, "Si–Si": 2.45, "Ti–P": 2.6}, "neighbours": {"Ti": "4 P at 2.60 Å, 4 Si at 2.67 Å, 4 Cu at 3.04 Å and 4 Ti at 3.47 Å", "Cu": "4 P at 2.40 Å, 4 Cu at 2.45 Å and 4 Ti at 3.04 Å [CuP₄ tetrahedron, angles 93 to 118°]", "Si": "4 Si at 2.45 Å and 4 Ti at 2.67 Å", "P": "4 Cu at 2.40 Å and 4 Ti at 2.60 Å"}, "lowest_mixture_of_other_formulas": [{"formula": "TiP", "space_group": "P6_3/mmc", "share_of_atoms": 0.5, "formation_energy_eV_per_atom": -1.314, "structure_is_from": "the Materials Project"}, {"formula": "Cu4Si", "space_group": "P2_13", "share_of_atoms": 0.312, "formation_energy_eV_per_atom": -0.081, "structure_is_from": "our own calculations"}, {"formula": "Si", "share_of_atoms": 0.188}], "energy_above_that_mixture_meV_per_atom": 70}, "structure": {"origin_choice": 2, "cell": {"a": 3.47, "c": 9.051}, "sites": [["Ti", "2c", 0.25, 0.25, 0.2762], ["Cu", "2a", 0.75, 0.25, 0], ["Si", "2b", 0.75, 0.25, 0.5], ["P", "2c", 0.25, 0.25, 0.8174]], "relaxed_in": "r²SCAN", "before_relaxation": {"source": "a calculated one from the Alexandria database", "space_group": "P4/nmm", "origin_choice": 2, "cell": {"a": 3.49, "c": 9.042}, "sites": [["Ti", "2c", 0.25, 0.25, 0.2761], ["Cu", "2a", 0.75, 0.25, 0], ["Si", "2b", 0.75, 0.25, 0.5], ["P", "2c", 0.25, 0.25, 0.8145]]}}, "notes_on_the_results": {"notes": ["Through its 4 P, Ti shares edges with 4 Ti and 4 Cu, and corners with 4 Ti (Ti–P–Ti 142°) and 8 Cu. Through its 4 P, Cu shares edges with 4 Ti and 4 Cu, and corners with 8 Ti and 4 Cu (Cu–P–Cu 93°). That count leaves out Si.", "The formation energy is relative to ω-Ti (lower in r²SCAN than its usual form), fcc Cu, diamond Si and black P (measured enthalpies usually start from red P or else from white P, which lies higher).", "No lower state came from starting with parallel spins.", "It has no gap, as the valence and conduction bands overlap, by at least 0.50 eV."]}, "run_times": {"relaxation_and_ground_state": ["The learned potential PET-MAD, first guess at the structure, which DFT may not use (8 atoms): 13 s on 4 vCPUs (AMD EPYC).", "r²SCAN single point, 5 runs (8 atoms): from 7 s (294 k-points, light settings) to 11 s (784 k-points) on 4 vCPUs (Intel Xeon), summing to 46 s.", "r²SCAN relaxation (8 atoms, 384 k-points, 5 steps): 13 s on 4 vCPUs (Intel Xeon).", "r²SCAN single point with band energies, 3 runs (8 atoms, 384 k-points): from 9 s (bands at 30 k-points) to 13 s (bands at 205 k-points) on 4 vCPUs (Intel Xeon), summing to 33 s.", "r²SCAN single point with band energies (8 atoms, 384 k-points, bands at 615 k-points): 7 s on 16 vCPUs (AMD EPYC).", "Together these used 8.9 vCPU-minutes."]}}